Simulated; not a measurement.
{"formula": "HoMn12", "space_group": "I-4m2", "property": "relaxed structure and formation energy", "method": {"name": "r²SCAN", "program": "our DFT code", "known_error": "On magnetic metals in our tests, it missed measured formation enthalpies by 0.08 eV per atom and volumes by 2% on average. Its competing phases and elements may have used any of our builds. Put on one zero, their energies agreed within 0.13 meV per atom in nine of ten, but about one magnetic run in fifty ended in another state."}, "notes": ["The hull is built from a list of measured and predicted phases of these elements, in the same method. Most of those were relaxed by a learned potential and then loosely by DFT, which in a few left the potential's cell as it was.", "The states at the Fermi level are averaged over about 0.1 eV.", "A label such as Mn1 counts that element's sites, in the structure's order.", "Ho is calculated as trivalent, with its 4f electrons held in the core, so their moment and levels are left out. Its PAW file is pslibrary's, regenerated with an added f projector that was set by agreement with VASP.", "Holding 4f in the core leaves false steps in formation energy from one lanthanide to the next. The energy above the hull mostly cancels these steps. A frozen 4f shell overstates the lanthanides' contraction.", "r²SCAN can give a metal moments that are too large, or that the real one lacks, and can choose the wrong order.", "r²SCAN's large moments on Mn made several metals' volumes over 5% too large in our tests."], "caution": "Some of these results are doubtful; see the notes after them.", "structure": {"cell": {"a": 9.043, "c": 5.031}, "sites": [["Ho", "2a", 0, 0, 0], ["Mn", "8h", 0.2463, 0.7463, 0.25], ["Mn", "8i", 0.2235, 0, 0.5275], ["Mn", "8i", 0.3516, 0, 0.036]], "relaxed_in": "r²SCAN", "before_relaxation": {"source": "a calculated one from the Materials Project", "space_group": "I4/mmm", "cell": {"a": 8.921, "c": 5.136}, "sites": [["Ho", "2a", 0, 0, 0], ["Mn", "8f", 0.25, 0.25, 0.25], ["Mn", "8i", 0.3535, 0, 0], ["Mn", "8j", 0.2762, 0.5, 0]]}}, "values": {"formation_energy_eV_per_atom": -0.028, "energy_above_hull_meV_per_atom": 14, "band_gap_eV": 0.0, "states_at_fermi_level_per_eV_per_atom": 0.35, "unenhanced_sommerfeld_coefficient_mJ_per_K2_per_mol_of_atoms": 0.82, "density_g_per_cm3": 6.65, "volume_Å3_per_atom": 15.82, "magnetic_order_without_4f_moments": "antiferromagnetic", "kind_of_order_is_decided_in_this_method": false, "net_moment_without_4f_moments_μB_per_formula_unit": 0.0, "dimensions_of_bonding": 3, "is_polar": false, "nearest_neighbours_Å": {"Mn–Mn": 2.51, "Ho–Mn": 3.12}, "neighbours": {"Ho": "20 Mn at 3.12 to 3.44 Å", "Mn1": "10 Mn at 2.51 to 2.80 Å and 2 Ho at 3.44 Å [icosahedron]", "Mn2": "10 Mn at 2.51 to 2.87 Å and 2 Ho at 3.12 and 3.34 Å [distorted icosahedron]", "Mn3": "11 Mn at 2.68 to 2.87 Å and 1 Ho at 3.18 Å"}, "lowest_mixture_of_other_formulas": [{"formula": "Mn", "share_of_atoms": 0.628}, {"formula": "Ho6Mn23", "space_group": "Fm-3m", "share_of_atoms": 0.372, "formation_energy_eV_per_atom": -0.113, "structure_is_from": "the Materials Project"}], "energy_above_that_mixture_meV_per_atom": 14}, "measured": ["Measured at an unlisted temperature, in space group I4/mmm: a = 8.570 Å and c = 4.747 Å (Kirchmayr, Zeitschrift für Kristallographie 124, 152, 1967; COD 8104224). The relaxed volume is 18.0% larger. The relaxed crystal is less symmetric than the measured one: its cell's shape differs by strains of up to 0.3%, and its atoms are displaced by up to 0.18 Å."], "notes_on_the_results": {"notes": ["DFT reaches this structure both by itself and after a learned potential has taken the relaxation's first steps. No distortion of lower symmetry was looked for, except any that an order of spins or orbitals brings, so the crystal may be unstable against one.", "The crystal's relaxation began in space group I4/mmm with 13 atoms in the primitive cell, and didn't keep that symmetry.", "The formation energy is relative to hcp Ho (taken without spin, though weak 5d moments would lower that metal by about 20 meV per atom in r²SCAN with 4f frozen) and antiferromagnetic δ-Mn (lower in r²SCAN than its usual form).", "Another structure of this formula, one from the Materials Project in space group C2, lies 20 meV per atom above the crystal.", "The magnetic order is undecided, since the runs disagree on how the lowest states rank.", "Against the structure on which the magnetic orders were first compared, the lowest one's relaxation strains the crystal by up to 1.9% and shifts atoms by up to 0.18 Å."]}, "run_times": {"relaxation_and_ground_state": ["The learned potential PET-OMat, first guess at the structure, which DFT may not use (13 atoms): 11 s on 4 vCPUs (Intel Xeon).", "Our DFT code, r²SCAN single point, 4 runs (13 atoms, spin-polarised): from 21 s (45 k-points) to 3.4 min (81 k-points) on 4 vCPUs (AMD EPYC), summing to 5.2 min.", "Our DFT code, r²SCAN relaxation, 5 runs (spin-polarised): from 13 s (13 atoms, 81 k-points, 5 steps) to 3.0 min (26 atoms, 96 k-points, 8 steps) on 16 vCPUs (AMD EPYC), summing to 7.6 min.", "Our DFT code, r²SCAN relaxation, 10 runs (spin-polarised): from 27 s (13 atoms, 180 k-points, 5 steps) to 5.8 min (26 atoms, 90 k-points, 7 steps) on 4 vCPUs, summing to 20 min.", "Our DFT code, r²SCAN relaxation (13 atoms, 180 k-points, spin-polarised, 7 steps): 6 s on one H100 GPU.", "Our DFT code, r²SCAN single point, 128 runs (spin-polarised): from 10 s (13 atoms, 180 k-points, light settings) to 4.7 min (26 atoms, 243 k-points) on 4 vCPUs, summing to 2.2 h.", "Our DFT code, r²SCAN single point, 2 runs (13 atoms, spin-polarised): 18 s (500 k-points) and 41 s (256 k-points, light settings) on 16 vCPUs (AMD EPYC).", "Our DFT code, r²SCAN single point with band energies (26 atoms, 250 k-points, bands at 77 k-points, spin-polarised): 7.0 min on 4 vCPUs (Intel Xeon 6975P-C).", "Together these used 13 vCPU-hours and 6 s of an H100."]}}